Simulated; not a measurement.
{"title": "On bare monoclinic ZrO₂(-111), Hhfac hands one hfac to one Zr atom, while the rest of it bonds to an O atom", "sort": "barrier of a ligand's transfer to an oxide", "process": "A model of a step in thermal atomic layer etching. Materials and reagents are varied systematically, so this pair needn't be a known or workable etch.", "equation": "O* + Hhfac → O–H* + hfac*", "notation": "A star marks what is bound to the surface. Each gas is the one written molecule, though some would condense or form dimers, as those of Al and Ga do strongly. hfac is hexafluoroacetylacetonate.", "surface": "bare monoclinic ZrO₂(-111). The reacting atom is one of the top Zr atoms, chosen for its low coordination. It starts with 6 O as neighbours. Only paths that hand the ligand to that atom were searched.", "series": [{"series": "On oxides, Hhfac hands one hfac to a metal atom, while the rest of it bonds to an O atom", "what_changes": "the surface", "here": "bare monoclinic ZrO₂(-111)"}, {"series": "On bare monoclinic ZrO₂(-111), HL hands one L to one Zr atom, while the rest of it bonds to an O atom", "what_changes": "the ligand L", "here": "hfac"}], "method": {"slab": "The slab was cut from the bulk crystal, with 3 trilayers, of which the lowest is held. Its back is bare and relaxed. For this record DFT relaxed all but the 36 held atoms of the slab's 108 (Zr₃₆O₇₂), in a periodic cell of 11.97 by 12.18 Å at 114° (1.33 nm²) that is 27.5 Å high.", "dft": "Plane-wave PAW DFT, with a cutoff of 570 eV (around which the plane waves fade out), the Γ point alone, Gaussian smearing of 0.02 eV and a dipole correction. Each gas is one molecule in a box, at the same cutoff. Structures were converged on r²SCAN+rVV10's own forces, to 0.03 eV/Å unless a doubt says otherwise, by our optimiser, in which a learned potential only chooses the next point. Each energy is then a single point with a search for lower electronic states, magnetic ones included. The values in HSE06-D3(BJ), rev-vdW-DF2, RPBE and ωB97M-V are such single points on r²SCAN+rVV10's structures, and not those methods' own minima or saddles. RPBE has no dispersion term, so can put a state that dispersion binds, as it does a large adsorbed molecule, far too high.", "search": "Paths were searched with the potential PET-MAD (PET-MAD-S 1.6, learned from r²SCAN without spin), with D3(BJ) added. From 16 choices of reacting atoms it relaxed 224 poses with the bonds half made, tried to climb from 32 of them to saddles, and drove the bonds from 20 other starts, and found 21 paths, repeats included. The choices were of these sorts: H goes to a bridging O of the same Zr atom; H goes to a bridging O that isn't bonded to that Zr atom. 4 of the lowest paths were then tried in DFT. The record gives one that runs downhill from the gas if there is one, and otherwise the lowest, preferring those without side reactions. A lower path, or another reaction altogether, may exist. Any barrier between the gas and the path's start wasn't searched for in DFT.", "warnings": "The optimiser's points go through the program's interface for dynamics, which can warn of a trajectory's energy whenever the search jumps to an unrelated structure. A real change of electronic state at a given structure shows against its single point, and is then listed as a doubt."}, "known_errors": ["This sort of step hasn't been checked against measurements on surfaces.", "A search with twice the effort and another seed led DFT to a highest saddle or a product over 0.1 eV lower in 8 of 28 repeated cases (by up to 1.19 eV), and to another sort of outcome in 3. On bare oxides alone, it found a lower one in 4 of 7. A finer k-mesh changed 14 cases' energies by 0.003 eV on average (0.4% of their mean size), and by at most 0.01.", "Molecules and crystals passed our check of the changes between like cases, against measured or tabulated enthalpies, which include the vibrations that these energies lack. r²SCAN+rVV10's mean errors, with their shares of the enthalpies' mean size, were 0.17 eV (5%) for 19 sublimations of halides, 0.10 eV (9%) for 13 gaseous dimers and adducts, 0.31 eV (33%) for 9 gas reactions that each exchange two to four F for Cl (half of it from InF₃ alone) and 0.33 eV (35%) for 4 reactions that form gaseous acetylacetonates. In the first two groups its values mostly lie above the enthalpies. On r²SCAN+rVV10's structures the four shares were 4, 8, 50 and 52% in HSE06-D3(BJ); 11, 10, 39 and 46% in rev-vdW-DF2; 43, 42, 41 and 53% in RPBE; 4, 5, 35 and 24% in ωB97M-V.", "Energies are electronic ones, extrapolated to no smearing, with no zero-point, thermal or entropy terms and no spin–orbit coupling. They hold for this slab and coverage, and the slab's size wasn't varied for this case."], "reacting_bonds": {"site_and_mechanism": "H goes to a bridging O of the same Zr atom", "bonds_to_form": ["O122–Zr99", "H109–O102"], "bonds_to_break": ["H109–O122"], "bonds_free_to_break_or_stay": ["O102–Zr99"]}, "outcome": "No barrier was found along this path. DFT followed it downhill to the reacted state. It starts 0.42 eV below the reactants apart, with the gas's nearest atom 3.2 Å from one of the surface's.", "values": [{"quantity": "barrier from the path's start to its end", "definition": "No saddle was found, in r²SCAN+rVV10. The other methods didn't test that.", "eV": {"r²SCAN+rVV10": 0.0}}, {"quantity": "reaction energy", "definition": "The energy of the path's end less that of the reactants apart. It's negative where the step releases energy. The product is the minimum in which this path ends, and may not be the lowest.", "eV": {"r²SCAN+rVV10": -2.54, "HSE06-D3(BJ)": -2.47, "rev-vdW-DF2": -2.03, "RPBE": -0.46, "ωB97M-V": -2.64}, "agreement": "The slab's 4 methods with dispersion agree on the sign, and span 0.61 eV, or 24% of r²SCAN+rVV10's value. RPBE, without dispersion, has the same sign as r²SCAN+rVV10."}, {"quantity": "reaction energy once the surface has settled", "definition": "The same equation's energy, with the surface after in the lowest form that a separate search found for the ligand on that atom. It was relaxed by DFT, at a cutoff of 570 eV throughout, and no path to it was calculated. This record's doubts don't cover that form. The surface's own O may have changed sites or bonds in it.", "eV": {"r²SCAN+rVV10": -3.04, "rev-vdW-DF2": -2.51, "RPBE": -0.78, "HSE06-D3(BJ)": -2.89, "ωB97M-V": -3.2}, "agreement": "The slab's 4 methods with dispersion agree on the sign, and span 0.69 eV, or 23% of r²SCAN+rVV10's value. RPBE, without dispersion, has the same sign as r²SCAN+rVV10."}], "notes": ["DFT also converged a saddle of a proposed path, at -1.30 eV from the reactants apart, which isn't on the path that is given."], "states": {"about": "All of these are r²SCAN+rVV10's, unless a key names another method. An atom's number is its place in the cell, and a bonded neighbour is any atom within about 1.3 times the sum of the covalent radii, which at a saddle can be a mere contact. Energies count from the surface before the step, with any arriving gas far away. Stiff vibrations are the harmonic ones above 1300 cm⁻¹, of the atoms around the reacting bonds alone. A slab's gap and edges are those of the whole thin slab at its k-points, surface states and underside included, so they aren't the material's own. Where a molecule has no bound empty level, its LUMO is a state of its box. The dipole is the whole cell's, and is positive where its positive end is on top.", "in_order": [{"state": "the surface before the step", "is": "a minimum", "lengths_Å": {"O102–Zr99": 2.28}, "bonded_neighbours_Å": {"Zr99": "O106 1.98, O75 2.00, O96 2.13, O78 2.26, O105 2.27, O102 2.28", "O102": "Zr89 2.11, Zr92 2.24, Zr99 2.28"}, "bader_charges_e": {"Zr99": 2.65, "O102": -1.36}, "gap_eV": {"r²SCAN+rVV10": 4.17, "HSE06-D3(BJ)": 5.26}, "band_edges_from_the_vacuum_eV": {"r²SCAN+rVV10": {"highest_filled": -6.88, "lowest_empty": -2.71}, "HSE06-D3(BJ)": {"highest_filled": -7.57, "lowest_empty": -2.31}}, "dipole_e_Å": 0.0}, {"state": "the arriving gas", "is": "a molecule of C₅H₂O₂F₆", "lengths_Å": {"H109–O122": 1.01}, "stiff_vibrations_per_cm": [1419, 1541, 2887], "bonded_neighbours_Å": {"H109": "O122 1.01", "O122": "H109 1.01, C117 1.31"}, "bader_charges_e": {"H109": 0.65, "O122": -1.16}, "homo_lumo_gap_eV": {"r²SCAN+rVV10": 3.76, "HSE06-D3(BJ)": 4.67}}, {"state": "the path's start", "is": "no minimum, but the point from which DFT's free relaxation began, as the potential's search placed it", "energy_eV": -0.42, "lengths_Å": {"O122–Zr99": 3.88, "H109–O102": 3.23, "H109–O122": 1.02, "O102–Zr99": 2.28}}, {"state": "the path's end", "is": "a minimum", "energy_eV": -2.54, "lengths_Å": {"O122–Zr99": 2.26, "H109–O102": 0.97, "H109–O122": 2.15, "O102–Zr99": 2.52}, "stiff_vibrations_per_cm": [1588, 3730], "bonded_neighbours_Å": {"Zr99": "O106 1.99, O96 2.03, O75 2.06, O122 2.26, O78 2.27, O105 2.29, O102 2.52", "O102": "H109 0.97, Zr92 2.22, Zr89 2.36, Zr99 2.52", "H109": "O102 0.97", "O122": "C117 1.25, Zr99 2.26"}, "bader_charges_e": {"Zr99": 2.67, "O102": -1.32, "H109": 0.61, "O122": -1.24, "sum over the atoms from the gas": -0.2}, "gap_eV": {"r²SCAN+rVV10": 2.72, "HSE06-D3(BJ)": 3.78}, "dipole_e_Å": 0.18, "other_bonds_since_the_reactants": "Zr89–O110 and Zr91–F114 formed"}]}, "structures": {"about": "Positions in Å of the reacting groups and the atoms that hold them, with the vacuum along +z. The minima and saddles are r²SCAN+rVV10's. The slab is periodic in its plane, so two bonded atoms may be printed a cell apart.", "the path's start": "O75 -0.26 2.78 12.32; O78 -3.07 3.64 12.67; Zr89 -4.29 2.06 13.41; Zr91 -7.46 3.29 13.66; Zr92 -1.81 -0.41 13.66; O96 0.10 5.23 13.88; Zr99 -1.19 3.55 13.92; O102 -2.41 1.66 14.30; O105 -2.35 5.45 14.38; O106 0.34 2.66 14.82; H109 -2.84 3.03 17.19; O110 -4.37 2.69 17.02; C111 -4.82 3.25 18.03; C112 -6.33 3.11 18.28; F113 -6.69 3.59 19.48; F114 -7.02 3.77 17.34; F115 -6.69 1.82 18.22; C116 -4.03 4.00 18.95; C117 -2.69 4.08 18.70; C118 -1.73 4.84 19.60; F119 -1.04 5.74 18.90; F120 -2.39 5.48 20.58; F121 -0.87 3.99 20.17; O122 -2.10 3.51 17.69; H123 -4.46 4.48 19.81", "the path's end": "O75 -0.29 2.72 12.35; O78 -3.04 3.55 12.79; Zr89 -4.35 2.06 13.50; Zr91 -7.50 3.29 13.63; Zr92 -1.75 -0.54 13.62; O96 0.11 5.27 13.82; Zr99 -1.11 3.66 13.99; O102 -2.26 1.46 14.42; O105 -2.34 5.56 14.31; O106 0.42 2.70 14.81; H109 -2.25 1.62 15.37; O110 -4.38 2.42 15.66; C111 -4.73 3.19 16.59; C112 -6.19 3.01 17.05; F113 -6.48 3.63 18.18; F114 -7.03 3.54 16.09; F115 -6.49 1.72 17.16; C116 -3.97 4.18 17.18; C117 -2.63 4.38 16.80; C118 -1.95 5.66 17.35; F119 -0.78 5.90 16.75; F120 -2.73 6.73 17.20; F121 -1.71 5.50 18.67; O122 -1.94 3.62 16.10; H123 -4.42 4.85 17.89"}, "run_times": ["search for a molecule's low forms with the learned potential OrbMol-v2 (15 atoms): 82 s on 8 vCPUs (AMD EPYC).", "search for the step's paths with the learned potential PET-MAD and D3(BJ) (123 atoms): 4,644 s on 16 vCPUs (AMD EPYC).", "r²SCAN+rVV10 relaxation, with the learned potential PET-MAD choosing the steps, 7 runs (108 to 123 atoms): 32 to 209 s each on 16 vCPUs (AMD EPYC).", "r²SCAN+rVV10 single point, with a search for lower electronic states, 9 runs (108 to 123 atoms): 66 to 170 s each on 16 vCPUs (AMD EPYC).", "r²SCAN+rVV10 relaxation of a molecule in the DFT code, with the learned potential PET-MAD choosing the steps (15 atoms): 44 s on 8 vCPUs (AMD EPYC).", "r²SCAN+rVV10 single point of a molecule in the DFT code, with a search for lower electronic states (15 atoms): 38 s on 8 vCPUs (AMD EPYC).", "r²SCAN+rVV10 search for saddles and their ends in the DFT code, with the learned potential PET-MAD choosing the steps (123 atoms): 3,354 s on 16 vCPUs (AMD EPYC).", "rev-vdW-DF2 single point of a molecule in the DFT code, with a search for lower electronic states (15 atoms): 22 s on 8 vCPUs (AMD EPYC).", "RPBE single point of a molecule in the DFT code, with a search for lower electronic states (15 atoms): 12 s on 8 vCPUs (AMD EPYC).", "HSE06-D3(BJ) single point of a molecule in the DFT code, with a search for lower electronic states, 2 runs (15 atoms): 17 to 19 s each on one H200.", "ωB97M-V single point of a molecule in the DFT code, with a search for lower electronic states, 2 runs (15 atoms): 18 to 22 s each on one H200.", "rev-vdW-DF2 single point, with a search for lower electronic states, 3 runs (108 to 123 atoms): 32 to 67 s each on 16 vCPUs (AMD EPYC).", "RPBE single point, with a search for lower electronic states, 3 runs (108 to 123 atoms): 24 to 43 s each on 16 vCPUs (AMD EPYC).", "HSE06-D3(BJ) single point, with a search for lower electronic states, 3 runs (108 to 123 atoms): 20 to 24 s each on one H200.", "ωB97M-V single point, with a search for lower electronic states, 3 runs (108 to 123 atoms): 36 to 49 s each on one H200.", "r²SCAN+rVV10 force constants by finite differences in the DFT code, 2 runs (108 to 123 atoms): 508 to 660 s each on 16 vCPUs (AMD EPYC).", "r²SCAN+rVV10 force constants by finite differences in the DFT code (15 atoms): 98 s on 8 vCPUs (AMD EPYC).", "search for low forms with the learned potential PET-MAD and D3(BJ), 3 runs (111 to 123 atoms): 1,598 to 3,126 s each on 16 vCPUs (AMD EPYC, Intel Xeon).", "search for low forms with the learned potential PET-MAD and D3(BJ), 2 runs (108 to 111 atoms): 1,792 to 2,085 s each on 32 vCPUs (AMD EPYC, Intel Xeon).", "r²SCAN+rVV10 relaxation of a molecule in the DFT code, with the learned potential OrbMol-v2 choosing the steps (15 atoms): 27 s on 16 vCPUs (AMD EPYC).", "r²SCAN+rVV10 single point of a molecule in the DFT code, with a search for lower electronic states (15 atoms): 29 s on 16 vCPUs (AMD EPYC).", "rev-vdW-DF2 single point of a molecule in the DFT code, with a search for lower electronic states (15 atoms): 20 s on 16 vCPUs (AMD EPYC).", "RPBE single point of a molecule in the DFT code, with a search for lower electronic states (15 atoms): 13 s on 16 vCPUs (AMD EPYC)."]}